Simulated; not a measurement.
{"property": "core-level binding energies and their shifts (XPS)", "surface": "α-cristobalite SiO₂(101) with 4.9 single silanols per nm²", "species": "What this step leaves on the surface.", "step": "Co-reactant's ligand exchange, on α-cristobalite SiO₂(101) with 4.9 single silanols per nm²: first Sn(NMe₂)₄ binds at O–H and loses NMe₂ as HNMe₂; and in this step NH₃ replaces the grafted group's NMe₂ with NH₂, releasing HNMe₂", "equation": "O–Sn(NMe₂)₃* + NH₃ → O–Sn(NH₂)(NMe₂)₂* + HNMe₂", "notation": "A star marks what is bound to the surface. The atoms before a grafted atom count the surface's hydrogens that its ligands have taken, and it may be bonded to more. NMe₂ is dimethylamido.", "molecules": ["Sn(NMe₂)₄, tetrakis(dimethylamido)tin (TDMASn)", "NH₃, ammonia", "HNMe₂, dimethylamine"], "structure_from": "r²SCAN+rVV10 in our DFT code relaxed it, after a search with a learned potential. In that functional the step's energy is -0.07 eV, where a negative one is downhill. That doesn't show that the step occurs, and the product may have lower forms.", "series": ["Core levels after a step on α-cristobalite SiO₂(101) with 4.9 single silanols per nm²: first M(NMe₂)₄ binds at O–H and loses NMe₂ as HNMe₂; and in this step NH₃ replaces the grafted group's NMe₂ with NH₂, releasing HNMe₂, changing the central atom M", "Core levels after a step on α-cristobalite SiO₂(101) with 4.9 single silanols per nm²: first SnL₄ binds at O–H and loses L as HL; and in this step NH₃ replaces the grafted group's L with NH₂, releasing HL, changing the ligand L", "Core levels after a step on α-cristobalite SiO₂(101) with 4.9 single silanols per nm²: first a precursor of Sn binds at O–H and loses NMe₂ as HNMe₂; and in this step NH₃ replaces the grafted group's NMe₂ with NH₂, releasing HNMe₂, changing the rest of the precursor", "Core levels after a step on α-cristobalite SiO₂(101) with 4.9 single silanols per nm²: first Sn(NMe₂)₄ binds at O–H and loses NMe₂ as HNMe₂; and in this step HY replaces the grafted group's NMe₂ with Y, releasing HNMe₂, changing the molecule HY"], "slab": "The slab was cut from the bulk crystal, with two sheets of tetrahedra. Its lowest layers are held at the bulk's places, and their cut bonds are capped with H. Its top was annealed with the learned potential PET-MAD-S 1.6, and r²SCAN+rVV10 then chose among several forms. Here its cell has 64 O, 32 Si, 29 H, Sn, 4 C and 3 N in all, on 1.63 nm², which makes 0.61 of the added species per nm².", "definition": "A binding energy is the energy that takes one electron out of that atom's core shell, with the other electrons relaxed and the nuclei held, as in the main line of an X-ray photoelectron spectrum (XPS). It counts from the clean face's vacuum level, with the substrate's own lines held where they are on the clean face, as spectra are aligned in practice. A measured spectrum counts from the sample's Fermi level, and so lies several eV lower, so it's the distances between the lines here, the substrate's included, that compare with one. A shift is this line less the other, so that a positive one is a higher binding energy. Its initial-state part is the change in the depth of the shell's Kohn–Sham level without a hole, and its final-state part is the rest, which is negative where the hole is better screened. Satellites, multiplets and vibrations are left out.", "method": "Plane-wave PAW DFT in VASP 6.6.1, in r²SCAN, HSE06 and PBEsol, all on that one structure, with a cutoff of 450 eV, real-space projectors, Gaussian smearing of 0.05 eV, the Γ point, and the Coulomb kernel cut off across the vacuum. The PAW files are O, Si_GW, H, Sn_d, C and N_GW. Each energy is the difference of two self-consistent total energies, with and without the hole (ΔSCF). The hole is spherical and has no spin, and the rest of the core is frozen. The runs have no spin. The electron leaves the slab. Our own classical correction turns the thin slab, with a hole in every cell, into a thick solid with one hole. It treats the hole as a charge in a layered dielectric (after Komsa and Pasquarello, Phys. Rev. Lett. 110, 095505, 2013), whose permittivity is the slab's own answer to a field in r²SCAN. With a hole the bands' fillings are held, with few or no empty bands, so VASP's warnings of too few bands and of their order are expected. The energy is minimised until a step gains under 3 meV, or for at most 16 steps (twice, if those still gain over 30), in PBEsol from the ground state's orbitals, and then in each other functional from the last one's. That aims at the state which grows out of the ground state, though where the hole pulls an empty level down, electrons can drift into it. Charges are Bader's, from critic2, and count the hole's own. They're only a rough guide to a shift, since a hole makes its atom's basin swell, and the border between two atoms of one element moves easily. So a species' gain of Bader electrons overstates what the hole draws from the slab, most of all where its atom is bonded to the surface. A bond here is a distance within about 0.4 Å of the sum of two covalent radii.", "scale": "The calculation gives only differences, so each functional is made to match one measured line of each element, which no shift depends on: Sn 3d5/2 at 484.9 eV from the Fermi level in white tin (as given by the X-Ray Data Booklet), with HSE06 made to match r²SCAN on SnMe4 gas instead; N 1s at 405.52 eV in NH3 gas (as given by Jana and Herbert, 2023); C 1s at 290.84 eV in CH4 gas (as given by Wang and Chong, 2025); O 1s at 539.9 eV in H2O gas (as given by Ozaki et al., 2016); Si 2p3/2 at 107.1 eV in SiH4 gas (our estimate from the 107.3 eV that Ozaki et al., 2016 give for Si 2p, which we take for the doublet's centre). ", "known_errors": "Our lab check was on OH, water and small molecules on oxides, half of them on TiO₂. r²SCAN missed 14 measured shifts between two lines of one element in one sample by 0.30 eV on average, or 11% of their mean size (HSE06 by 0.31 eV and PBEsol by 0.29 eV), and by 1.1 at most, and had the right sign in 14 of the 14 of 0.2 eV or more. It missed 4 distances between lines of unlike elements by 0.34 eV on average, or 0.16% (HSE06 by 0.26 eV and PBEsol by 0.53 eV), and by 0.5 at most. That met our own marks. It had no case like this one, with such a species on this sort of substrate, so these values' errors may be larger. The scale of Sn is set in a metallic crystal, and carries over to other materials less well. On such scales r²SCAN's binding energies of gases were off from measurements by -0.1 to +0.1 eV for Sn, -1.2 to -0.3 eV for Ti, -1.1 to -0.3 eV for Cr, +0.3 to +0.4 eV for Fe and +0.2 to +0.9 eV for Co (at most 0.3%), and no other element was tested. A distance between such a line and another element's has that error too, and shifts between like compounds should be surer. On the molecules by which we chose the PAW files, r²SCAN's shifts differed on average from those of all-electron PySCF, whose whole core relaxes, by 0.03 eV for Sn (1%; 5 molecules; 0.17 eV in the final-state part alone), 0.04 eV for N (1%; 8 molecules; 0.02 eV in the final-state part alone), 0.05 eV for C (1%; 10 molecules; 0.03 eV in the final-state part alone), 0.03 eV for O (2%; 8 molecules; 0.05 eV in the final-state part alone) and 0.18 eV for Si (7%; 6 molecules; 0.11 eV in the final-state part alone). In tests on a few insulators and semiconductors, a line moved by 0.03 eV on average and 0.16 at most with the holes twice as far apart, at the same coverage (21 holes, in PBEsol); by 0.03 eV on average and 0.10 at most with a thicker slab (9 holes, in PBEsol); by 0.01 eV on average and 0.08 at most with a finer k-mesh (15 holes, in PBEsol); by 0.03 eV on average and 0.13 at most with a cutoff of 600 eV and exact projectors (9 holes, in r²SCAN). Between our thin slabs of one compound, the distance of the substrate's own lines from each other varies by up to about 0.4 eV (0.7 in SrTiO₃). No shift of a surface species from a free molecule was checked against measurements, and such a one also has the error of the face's vacuum level. The lines are for this coverage, and include the field of the species in the other cells. In three PBEsol tests outside metals, a quarter of the coverage moved a line by 0.14 to 0.37 eV, or 14 to 27% of the species' change to the vacuum level. A line also depends on its structure: bonds 0.02 Å shorter moved one molecule's Hf 4f by 0.22 eV.", "substrate": {"about": "Its own lines are of a hole on one atom near the clean slab's middle, which is only 4 Å under its outermost atoms, moved by their initial-state shifts to the mean of that element's atoms there.", "binding_energy_eV": {"Si 2p3/2": {"r²SCAN": 108.64, "HSE06": 108.69, "PBEsol": 108.4}, "O 1s": {"r²SCAN": 537.97, "HSE06": 537.95, "PBEsol": 537.94}}, "electronic_permittivity_in_the_slab's_middle_in_r²SCAN": 2.2, "change_of_the_vacuum_level_from_the_clean_face's_in_r²SCAN_eV": -0.82}, "lines": [{"line": "Sn 3d5/2", "atom": "Sn1", "which_is": "Sn in C4H14N3Sn, bonded to 3 N, and to O of the surface", "atoms_like_it_with_itself": 1, "bond_lengths_ang": {"N": [2.02, 2.04, 2.04], "surface O": [1.96]}, "height_over_the_clean_face's_outermost_heavy_atom_ang": 1.5, "binding_energy_eV": {"r²SCAN": 492.72, "HSE06": 492.84, "PBEsol": 492.52}, "shifts": [{"from": "free Sn(NMe2)4's Sn bonded to 4 N", "eV": {"r²SCAN": 1.24, "HSE06": 1.25, "PBEsol": 1.2}, "initial-state_part_in_r²SCAN_eV": 1.59, "final-state_part_in_r²SCAN_eV": -0.35}], "in_r²SCAN": {"bader_charge_without_and_with_the_hole_e": [2.17, 2.41], "species'_gain_of_bader_electrons_with_the_hole": 0.17, "correction_for_the_hole's_images_already_included_eV": 2.22}}, {"line": "N 1s", "atom": "N2", "which_is": "N in C4H14N3Sn, bonded to 2 H and Sn", "atoms_like_it_with_itself": 1, "bond_lengths_ang": {"H": [1.01, 1.02], "Sn": [2.04]}, "hydrogen_bonds": ["accepted from O, 1.72 Å from the H"], "height_over_the_clean_face's_outermost_heavy_atom_ang": 1.6, "binding_energy_eV": {"r²SCAN": 404.71, "HSE06": 404.78, "PBEsol": 404.74}, "shifts": [{"from": "free NH3's N bonded to 3 H", "eV": {"r²SCAN": -0.81, "HSE06": -0.74, "PBEsol": -0.78}, "initial-state_part_in_r²SCAN_eV": 1.54, "final-state_part_in_r²SCAN_eV": -2.35}], "in_r²SCAN": {"bader_charge_without_and_with_the_hole_e": [-1.34, -1.27], "species'_gain_of_bader_electrons_with_the_hole": 0.15, "correction_for_the_hole's_images_already_included_eV": 2.22}}, {"line": "C 1s", "atom": "C3", "which_is": "C in C4H14N3Sn, bonded to 3 H and N", "atoms_like_it_with_itself": 4, "bond_lengths_ang": {"H": [1.09, 1.1, 1.1], "N": [1.46]}, "height_over_the_clean_face's_outermost_heavy_atom_ang": 2.2, "binding_energy_eV": {"r²SCAN": 291.34, "HSE06": 291.37, "PBEsol": 291.29}, "shifts": [{"from": "free Sn(NMe2)4's C bonded to 3 H and N", "eV": {"r²SCAN": 0.37, "HSE06": 0.39, "PBEsol": 0.35}, "initial-state_part_in_r²SCAN_eV": 0.9, "final-state_part_in_r²SCAN_eV": -0.53}], "in_r²SCAN": {"bader_charge_without_and_with_the_hole_e": [0.31, -0.76], "species'_gain_of_bader_electrons_with_the_hole": 0.07, "range_of_the_like_atoms'_initial-state_shifts_from_this_one_eV": [-0.01, 0.23], "correction_for_the_hole's_images_already_included_eV": 2.28}}, {"line": "N 1s", "atom": "N4", "which_is": "N in C4H14N3Sn, bonded to 2 C and Sn", "atoms_like_it_with_itself": 2, "bond_lengths_ang": {"C": [1.46, 1.46], "Sn": [2.02]}, "height_over_the_clean_face's_outermost_heavy_atom_ang": 2.7, "binding_energy_eV": {"r²SCAN": 404.13, "HSE06": 404.24, "PBEsol": 404.28}, "shifts": [{"from": "free Sn(NMe2)4's N bonded to 2 C and Sn", "eV": {"r²SCAN": 0.76, "HSE06": 0.8, "PBEsol": 0.74}, "initial-state_part_in_r²SCAN_eV": 1.23, "final-state_part_in_r²SCAN_eV": -0.47}], "in_r²SCAN": {"bader_charge_without_and_with_the_hole_e": [-1.25, -1.17], "species'_gain_of_bader_electrons_with_the_hole": 0.11, "range_of_the_like_atoms'_initial-state_shifts_from_this_one_eV": [0.0, 0.32], "correction_for_the_hole's_images_already_included_eV": 2.29}}, {"line": "O 1s", "atom": "O5", "which_is": "surface O bonded to Si, and to Sn of the species", "atoms_like_it_with_itself": 1, "bond_lengths_ang": {"Si": [1.59], "species Sn": [1.96]}, "height_over_the_clean_face's_outermost_heavy_atom_ang": -0.4, "binding_energy_eV": {"r²SCAN": 536.89, "HSE06": 536.86, "PBEsol": 536.88}, "shifts": [{"from": "the substrate's own line", "eV": {"r²SCAN": -1.08, "HSE06": -1.1, "PBEsol": -1.06}, "initial-state_part_in_r²SCAN_eV": -0.46, "final-state_part_in_r²SCAN_eV": -0.62}], "in_r²SCAN": {"bader_charge_without_and_with_the_hole_e": [-1.49, -0.85], "correction_for_the_hole's_images_already_included_eV": 2.09}}], "agreement_of_the_functionals": {"shifts_whose_sign_they_agree_on": 5, "shifts_whose_sign_they_disagree_on": 0, "their_mean_span": "0.05 eV, or 6% of the shifts' mean size"}, "clean_face's_top_atoms'_binding_energies_in_r²SCAN_eV": ["O bonded to H and Si, 0.3 Å deep: 538.52", "O bonded to 2 Si, 1.3 Å deep: 538.13", "O bonded to 2 Si, 1.9 Å deep: 538.04", "O bonded to 2 Si, 2.9 Å deep: 537.98"], "structure": {"about": "In Å, with z along the outward normal. The atoms with lines are numbered, and the rest of the species and the slab's nearest atoms follow.", "cell_ang": [[12.857, 0.0, 0.0], [-2.052, 12.692, 0.0], [0.0, 0.0, 22.0]], "atoms": ["Sn1 0.00 0.00 0.00", "N2 0.80 1.87 0.08", "C3 -2.68 0.94 0.70", "N4 -1.65 0.02 1.17", "O5 -0.61 -0.11 -1.86", "C 2.34 -1.46 1.20", "N 1.36 -1.51 0.12", "C 0.79 -2.85 -0.02", "H 2.77 -0.45 1.28", "H 1.93 -1.75 2.17", "H 3.16 -2.14 0.96", "H 1.57 -3.54 -0.34", "H 0.01 -2.86 -0.78", "H 0.36 -3.23 0.92", "C -2.22 -1.29 1.50", "H -1.45 -1.96 1.87", "H -2.74 -1.77 0.66", "H -2.96 -1.16 2.30", "H -2.24 1.91 0.47", "H -3.42 1.10 1.50", "H -3.22 0.59 -0.19", "H 0.83 2.24 1.02", "H 1.75 1.85 -0.27", "Si -0.64 -0.80 -3.30", "H -0.20 2.88 -0.89", "H 2.60 -0.58 -1.18", "O 3.43 -3.34 -1.79", "O 3.12 0.23 -1.37", "H -3.05 3.05 -1.53", "O -0.05 0.25 -4.39", "O -2.14 -1.26 -3.71", "O 0.23 -2.17 -3.34", "O -0.87 3.42 -1.41", "O -0.91 -4.53 -2.82", "H 4.35 -3.21 -1.54", "O 1.91 1.67 -3.23", "O -3.98 3.04 -1.81", "Si 0.14 -3.72 -3.75", "Si 3.26 0.85 -2.86", "O -3.46 0.96 -3.39", "O 1.62 -4.32 -3.48", "Si 0.74 1.67 -4.35", "Si 3.17 -3.97 -3.27", "O -4.62 -1.38 -2.80"]}, "run_times": ["the ground state of a slab in VASP, in PBEsol and then r²SCAN and then HSE06, with its answer to a field (133 atoms): 1,430 s on 16 vCPUs (AMD EPYC).", "a core hole of a slab in VASP, in PBEsol and then r²SCAN and then HSE06, 5 runs (133 atoms): 711 to 1,033 s each on 16 vCPUs (AMD EPYC, Intel Xeon)."]}